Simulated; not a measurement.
{"formula": "Ag3(SeO4)F", "space_group": "P-43m", "property": "lattice thermal conductivity", "of": {"temperature_K": 300}, "method": {"name": "the phonons' Boltzmann equation with three-phonon, four-phonon and isotope scattering, and wave-like tunnelling between branches, on forces from r²SCAN", "program": "The DFT code, phono3py 4.13 and FourPhonon 1.3, with our own scripts for the force constants", "known_error": "In our tests near 300 K, some in PBEsol, crystals that were too anharmonic for this method or had imaginary modes came out at 0.3 to 4 times the measured value."}, "notes": ["The crystal is taken as perfectly ordered, and any mixing of its elements on one kind of site, as in a solid solution, would usually lower the conductivity, and greatly if their masses differ widely.", "Wavevectors q are in the reciprocal axes of the conventional cell.", "The remaining notes are on the crystal's structure and ground state.", "r²SCAN puts Cu's and Ag's filled d levels too high, so such a compound's gap is typically 0.8 to 1.5 eV too narrow, and can close."], "caution": "Some of these results are doubtful; see the notes after them.", "structure": {"cell": {"a": 5.101}, "sites": [["Ag", "3c", 0, 0.5, 0.5], ["Se", "1a", 0, 0, 0], ["O", "4e", 0.1874, 0.1874, 0.1874], ["F", "1b", 0.5, 0.5, 0.5]], "relaxed_in": "r²SCAN", "starting_structure": "a calculated one, made by putting other elements into a structure from the Materials Project or the Crystallography Open Database and relaxing it with the learned potential PET-OMat"}, "values": {"conductivity_W_per_m_K": null}, "ground_state": {"method": "r²SCAN", "program": "dft", "energy_above_hull_meV_per_atom": 18, "magnetic_order": "none"}, "notes_on_the_results": {"notes": ["The conductivity isn't settled, since at 300 K the calculated widths of its phonons are on average 39.8% of their frequencies, counting none as over 100%, and we trust this perturbation theory only up to 8%. Without four-phonon scattering, whose calculated rates are unsure once they are so high, the mean width would be 24.7%. The fitted force constants give no imaginary phonon.", "The solution itself came to 0.79 W/(m K), as a mean over directions. That and the figures below may be far off, and count as no values. In our tests, crystals that were too anharmonic mostly came out at 0.4 to 0.9 times their measured conductivities, but CuI at 4 times. The force constants were fitted to the forces in 72 randomly displaced supercells, with Born charges found by perturbation theory with r²SCAN.", "The heat capacity is 2.36 MJ/(m³ K). In displacements as large as classical thermal motion's, the cubic forces are 19% of the harmonic ones. The strongest bonds set that figure, which says little of a loosely held atom. Over all the modes, most of which carry little heat, the phonons' widths are on average 39.8% of their frequencies, and would be 24.7% without four-phonon scattering. Four-phonon collisions make 39% of the scattering of those that carry the heat.", "Half of the heat is carried by phonons below 48 cm⁻¹, and nine tenths below 182, in a spectrum that reaches 848 and whose widest gap runs from 394 to 784. Half is carried by free paths of over 0.36 nm, in modes that hold 7.7% of the heat capacity. Half is carried by phonons that are faster than 1.3 km/s, and half by those that live longer than 0.30 ps. These medians follow whichever modes still carry the heat, so more scattering can raise them.", "By frequency, in steps of 50 cm⁻¹ from zero, the shares of the heat are 51, 22, 14, 5, 2, 0 and 3%, with 4% above 350. By branch, counted from the lowest at each wavevector, the first 6 carry 11, 25, 6, 4, 5 and 10%, and the other 21 together 39%.", "These are the 8 modes with the largest shares of the heat on this mesh of 1,331 wavevectors, each with its number of equivalent wavevectors, its frequency, speed and lifetime, and their joint share: branch 2 at q = (2/11, 2/11, 1/11), ×24, 19 cm⁻¹, 2.8 km/s, 0.84 ps, 2.8%; branch 2 at q = (3/11, 2/11, 1/11), ×48, 26 cm⁻¹, 1.9 km/s, 0.73 ps, 2.3%; branch 2 at q = (2/11, 1/11, 1/11), ×24, 15 cm⁻¹, 1.9 km/s, 1.3 ps, 2.0%; branch 2 at q = (2/11, 1/11, 0), ×24, 19 cm⁻¹, 1.9 km/s, 1.2 ps, 1.9%; branch 3 at q = (1/11, 0, 0), ×6, 21 cm⁻¹, 3.4 km/s, 0.92 ps, 1.9%; branch 2 at q = (1/11, 1/11, 0), ×12, 15 cm⁻¹, 1.7 km/s, 1.9 ps, 1.7%; branch 6 at q = (1/11, 1/11, 1/11), ×8, 40 cm⁻¹, 3.6 km/s, 0.68 ps, 1.6%; branch 2 at q = (3/11, 2/11, 2/11), ×24, 18 cm⁻¹, 1.9 km/s, 0.83 ps, 1.4%. The modes nearest Γ also stand for the longer waves that the mesh misses, so their shares, and those of the lowest frequencies, depend on the mesh. The four-phonon rates are sampled at random, so the lifetime and share of a mode that is scattered mostly that way can be far off.", "It would be 15% higher without four-phonon scattering, the same with one isotope of each element, and the same by relaxation times, which treat every collision as resisting the flow. Tunnelling between modes gives 82% of it, or 0.65 W/(m K), which is left out of the shares of the heat above. In grains of 100 nm, whose walls scatter every phonon, it is 0.79 W/(m K), or 100% as much. That includes 0.65 W/(m K) of tunnelling, which was calculated again with the walls' scattering added to the modes' widths. Of the heat in those grains, tunnelling aside, half is carried below 49 cm⁻¹ and nine tenths below 183, and the lowest three branches carry 42%. Tunnelling isn't calculated again for the mean values without four-phonon scattering and with one isotope of each element, but is held at 0.65 W/(m K).", "By the fitted force constants, the lowest optical mode at Γ is 34 cm⁻¹, with 87% of its kinetic energy on Ag and 13% on O; and the lowest mode of the waves that double the cell, at M, is 19 cm⁻¹, with 66% of its kinetic energy on Ag, 16% on Se and 14% on O. Under 40 cm⁻¹ the fit can be off by tens of cm⁻¹, and can hide a weak instability. A mode can be low because its atoms are heavy, so these shares needn't show which atom is held most loosely.", "At 300 K its phonons are strongly damped. Heat then also shifts their frequencies, which is left out, and can change the value by a third or more.", "A separate calculation of its harmonic spectrum, by frozen waves, found no imaginary mode at its own wavevectors."]}, "run_times": {"this_property": ["Drawing of randomly displaced supercells: 1 s on 4 vCPUs (AMD EPYC).", "r²SCAN single point, 54 runs: from 9 s (36 atoms, 16 k-points) to 21 s (45 atoms, 24 k-points) on 16 vCPUs, summing to 11 min.", "r²SCAN single point, 22 runs: from 18 s (27 atoms, 18 k-points) to 30 s (27 atoms, 24 k-points) on 4 vCPUs (AMD EPYC), summing to 8.5 min.", "r²SCAN DFPT permittivity and Born charges with their ground state (9 atoms, 108 k-points, further k-points of its own for the field's response): 29 s on 4 vCPUs (AMD EPYC).", "phono3py and FourPhonon, phonon Boltzmann transport with three-phonon scattering and randomly sampled four-phonon processes, after a fit of force constants to given forces (9 atoms, 1,331 three-phonon q-points): 65 s on 16 vCPUs (AMD EPYC).", "Together these used 3.9 vCPU-hours."]}}